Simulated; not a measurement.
{"material": "amorphous SiO₂/largely crystalline HfO₂ with an oxide layer of 50% Lu and 50% Nd", "family": "dipole layers between amorphous silica and largely crystalline hafnia", "design": {"dopant": "Lu", "codopant": "Nd", "share": 50}, "added_cations_1e14_per_cm2": {"Lu": 3.63, "Nd": 3.63}, "method": "Learned potentials made this structure. NEP89 quenched the two films, and PET-MAD relaxed them, and then, with every mass set to 25 u, melted the middle of the stack at 5000 K, held it at 3200 K for 4.5 ps, cooled it to 1400 K in 9 ps and then to 100 K, and relaxed it. r²SCAN in our DFT code at 500 eV (PAW, Γ point, dipole correction) then relaxed it for up to 12 steps, towards 0.12 eV/Å. Atoms tagged 0 stayed where the potentials put them, and those tagged 2 moved as one body. The undoped stacks' and crystalline oxides' values were calculated beforehand in our DFT code, with the same PAW files. A threshold shift is the vacuum step of a blank, which is the same stack with a layer of HfO₂, less this stack's. The learned potential is poor for open 4f shells, so it melted La in place of Nd, and only the DFT relaxation tells the two apart. There Nd is trivalent, with its 4f electrons held in the core, so their levels are left out of the gap.", "check_against_measurements": {"summary": "This method missed its check against measured shifts twice. At first, against the stack with no layer, only three of La, Al, Y, Mg and Sc had the right sign, where four were asked. The blank was brought in after that, and Ti, Ta, Sr and three lanthanides were tried, the last with Y standing in for them in the melt. Differences between layers were then 0.32 V off (root mean square), where 0.25 was allowed and predicting no change gives 0.44. Against the blank, ten of the 11 shifts were too negative, and two of the three measured as positive weren't reproduced. The most negative shift was about twice the largest reported for it, and for the four new elements with negative measured shifts, differences were no better than predicting none. So the check supports a large change's direction, and not its size. Most measured doses are unknown, and two values are inferred from abstracts. The other elements, and the gap, thickness and energy, are unchecked.", "properties": {"threshold shift": {"bar": "missed, with differences between layers 0.32 V off, where 0.25 was allowed and predicting no change gives 0.44, and two of three measured positive shifts not reproduced", "least_change_taken_as_resolved": "0.75 V"}}}, "limits": "There is no silicon channel, gate metal or fixed charge, and the layer was put at the interface by hand. The potentials have no explicit long-range electrostatics. PET-MAD's energies favour large dipoles more than r²SCAN's do, so it probably exaggerates differences between layers. The slab's free faces can set its gap. The melt's height is fixed by an assumed volume for each oxide, which the added thickness mostly repeats.", "caution": "Some of these results are doubtful; see the notes after them.", "zero_of_the_shifts": "The blank only adds HfO₂ to HfO₂, which should shift nothing, yet its vacuum step lies 0.26 ± 0.05 V from that of the stack with no layer, for an unknown cause. So the zero of these shifts is unsure by about that much, and those from the blank were mostly more negative than the measured ones.", "cells": 128, "threshold_shift_V": {"mean": -0.295, "standard_error": 0.064}, "added_thickness_angstrom": {"mean": 2.562, "standard_error": 0.024}, "slab_gap_r2SCAN_plus_HSE06_opening_eV": {"mean": 5.072, "standard_error": 0.031}, "energy_per_cation_from_crystalline_oxide_eV": {"mean": -0.169, "standard_error": 0.031}, "single_cells_shifts_V": [0.6, 0.21, -0.65, -0.43, -0.14, -0.42, -0.27, 0.41, -0.85, -1.38, 0.02, -1.37, -1.91, 0.75, 0.91, -0.12, -1.28, -0.51, -0.41, -0.5, -0.95, 0.23, -0.35, -0.71, -0.18, 0.24, -1.47, -1.05, -1.08, 0.0, 0.22, -0.5, -1.16, 0.93, 0.98, -0.53, -1.03, 0.17, 0.27, 0.14, -0.53, 0.89, -0.92, 0.25, -1.49, -0.07, 0.5, -0.03, -0.02, 0.05, -0.54, 0.01, -0.48, 1.32, -0.28, 0.77, -0.65, 1.52, -0.05, -0.89, 0.39, -1.21, -1.19, -1.27, -0.74, 0.35, -0.41, -1.66, -0.65, -0.81, -0.13, 0.83, 1.35, -1.4, 0.16, -1.31, -0.36, -1.34, -0.51, -0.66, -0.21, -1.31, 0.33, 0.75, -0.51, -0.75, -0.53, 0.03, -0.81, -0.31, 0.49, -1.17, 0.74, -0.47, 0.02, 0.28, -0.26, -0.63, -0.96, -0.91, -0.8, -0.96, 1.37, 0.54, -0.54, 0.09, 0.19, -0.23, -0.69, -0.75, -0.44, -1.29, -0.02, 0.2, 0.32, -0.41, -0.55, -0.47, -0.0, -1.13, 0.04, 1.68, 0.17, -1.27, -0.06, -1.01, -0.6, -0.51], "report": "Means over 128 cells, each ± its standard error. Learned potentials melted, quenched and relaxed them, and r²SCAN relaxed their middles further.\nThreshold shift from the blank: −0.29 ± 0.06 V. Single cells scatter by 0.72 V, with quartiles of −0.81, −0.41 and +0.18 V.\nThat is a dipole of −0.11 ± 0.02 D for each added cation, counted positive where the hafnia's side is positive.\nFrom the stack with no layer, the shift would be −0.03 ± 0.07 V. The check against measurements didn't settle which zero is better.\nFormal ionic charges on the same atoms, with no electronic screening, would give −0.02 ± 0.29 V from the blank.\nIn 4 of the cells, HSE06 at fixed atoms moves the shift by +0.02 ± 0.01 V. That isn't included.\nNo measured shift was compared for Lu.\nNo measured shift was compared for Nd.\nLu: effective coordination number 5.2, with Lu–O bonds of 2.20 Å. Of its oxygens, 49% also bind Si and 52% Hf. Its depths have a standard deviation of 1.9 Å.\nNd: effective coordination number 5.3, with Nd–O bonds of 2.39 Å. Of its oxygens, 49% also bind Si and 53% Hf. Its depths have a standard deviation of 2.0 Å.\nAgainst the stack with no layer, Si–O–Si bridges change by −3.2 ± 0.2 a cell, and oxygens on just one Si by +6.6 ± 0.3. Against the blank, whose HfO₂ itself opens about two bridges, they change by −1.2 ± 0.2 and +2.5 ± 0.3.\nThickness added to the stack with no layer: +2.56 ± 0.02 Å. The melt was held 2.72 Å taller, by an assumed 37.5 Å³ for each added cation with its oxygen, so this thickness mostly repeats an input.\nGap of the whole slab: 5.07 ± 0.03 eV, against 5.09 in the blank. It is r²SCAN's mean of 4.00 eV, plus the 1.07 eV that HSE06 adds in 4 of the cells.\nIn r²SCAN the highest filled state lies 93% on O, with 18% in the two unmelted outer layers. In r²SCAN the lowest empty state lies 46% on O, 42% on Hf, 6% on Nd, with 57% in the two unmelted outer layers. A state's shares are as our DFT code divides it among the atoms, and another division would give other shares.\nEnergy to take in a cation from Lu₂O₃ (space group 206, relaxed in r²SCAN in VASP) and Nd₂O₃ (space group 206, relaxed in r²SCAN in VASP): −0.17 ± 0.03 eV. It includes what the fast quench leaves in the glass.\nThe learned potential is poor for open 4f shells, so it melted La in place of Nd, and only the DFT relaxation tells the two apart. There Nd is trivalent, with its 4f electrons held in the core, so their levels are left out of the gap.\nr²SCAN's root mean square force on the melted atoms was 0.24 eV/Å before it relaxed them. The largest force left in a cell has a median of 0.10 eV/Å, and is at most 3.91.", "notes_on_the_results": {"known_limit": "Where our DFT code holds a lanthanide's 4f shell in the core, it uses pslibrary's PAW files with an added f projector. That projector was set by agreement with VASP, so a repeat in VASP isn't wholly independent. "}, "run_times": ["melt and quench of 2 cells with the learned potential PET-MAD, 64 runs (164 atoms): 2,451 to 6,297 s each on 4 vCPUs (AMD EPYC, Intel Xeon).", "r²SCAN relaxation in our DFT code, 128 runs (164 atoms): 128 to 1,250 s each on 16 vCPUs (AMD EPYC, Intel Xeon).", "HSE06 single point in our DFT code, 4 runs (164 atoms): 422 to 1,020 s each on 16 vCPUs (AMD EPYC, Intel Xeon)."]}